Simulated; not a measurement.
{"formula": "CeRu2P2", "space_group": "I4/mmm", "property": "electric field gradients and quadrupole couplings", "method": {"name": "r²SCAN", "program": "dft", "known_error": "In our tests on 74 crystals, none a known magnet or with a U, 83 quadrupole couplings lay typically 10% from the measured ones, but small ones can be far off, and in four salts with nearly degenerate d orbitals Fe's Mössbauer splittings were mostly 1.6 to 3 times too large."}, "notes": ["The gradients are for atoms at rest. Vzz is the tensor's principal value of largest size. A coupling is the size of eQVzz/h, for the isotope's tabulated quadrupole moment Q (Stone, IAEA, INDC(NDS)-0833, 2021).", "Spin–orbit coupling is left out, which can move the gradients at and beside Ce. In our tests it moved some heavy elements' by next to nothing, and Bi's in Bi₂Se₃ by over half.", "The gradients are those of the magnetic state, whose order, uneven filling of the orbitals or slight distortion can give a site a gradient or an asymmetry that the structure's symmetry forbids. Where it makes a site's atoms differ, the largest is given. An NQR line leaves out the hyperfine field of that order, which would split it.", "The remaining notes are on the crystal's structure and ground state.", "r²SCAN leaves the 4f electron of trivalent Ce at the Fermi level, which can make an insulator a metal. A partly filled 4f shell has several states in r²SCAN, and a calculation can end in one that is up to 0.1 eV per atom above the lowest.", "r²SCAN can give a metal moments that are too large, or that the real one lacks, and can choose the wrong order."], "caution": "Some of these results are doubtful; see the notes after them.", "values": {"sites": {"Ce": {"Vzz_1e21_V_per_m2": null}, "Ru": {"Vzz_1e21_V_per_m2": 0.06, "asymmetry": 0.0, "Vzz_axis": "along c", "isotope": "101Ru", "quadrupole_coupling_size_MHz": 0.617, "highest_NQR_line_MHz": 0.185}, "P": {"Vzz_1e21_V_per_m2": 4.94, "asymmetry": 0.0}}}, "structure": {"cell": {"a": 4.059, "c": 9.802}, "sites": [["Ce", "2a", 0, 0, 0], ["Ru", "4d", 0, 0.5, 0.25], ["P", "4e", 0, 0, 0.3714]], "relaxed_in": "r²SCAN", "starting_structure": "a calculated one from the Materials Project"}, "ground_state": {"method": "r²SCAN", "program": "dft", "energy_above_hull_meV_per_atom": 0, "magnetic_order": "ferromagnetic", "kind_of_order_is_decided_in_this_method": false}, "notes_on_the_results": {"notes": ["In 10²¹ V/m², Vzz comes out as −4.36 (asymmetry 0.00) at Ce. That isn't given as a value, since the f shell may be partly filled, and this calculation can't be relied on for which of its orbitals are filled.", "At Ru, a coarser mesh of k-points changes the gradient by 32%.", "By Löwdin's projections, Ru's d orbitals hold 7.48 electrons, and dxy + dx²−y² − (dxz + dyz)/2 − dz² is −0.13, with z along the axis of Vzz. These counts move charge from anions to cations, so they compare only between sites with like neighbours, and to about 0.03 electron. A positive imbalance makes Vzz more positive, but uneven p orbitals, which aren't counted, often outweigh it.", "At P, a coarser mesh of k-points may change the gradient by up to a quarter, or by 0.04 × 10²¹ V/m² where it is small.", "The remaining notes are on the crystal's structure and ground state.", "Learned potentials relaxed some other structures of this formula and put them higher, and DFT didn't calculate them, so one may still be lower.", "The magnetic order is undecided, since the lowest states are too close to rank with confidence."]}, "run_times": {"this_property": ["r²SCAN single point with electric field gradients (5 atoms, 4,800 k-points, spin-polarised): 60 s on 16 vCPUs (AMD EPYC).", "r²SCAN single point with electric field gradients (5 atoms, 2,304 k-points, spin-polarised): 84 s on 4 vCPUs (AMD EPYC).", "r²SCAN single point (5 atoms, 1,152 k-points, spin-polarised): 48 s on 4 vCPUs (AMD EPYC).", "Together these used 25 vCPU-minutes."]}}